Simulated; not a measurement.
{"formula": "Cd2ZrF8·6H2O", "space_group": "C2/c", "property": "band gap under pressure", "method": {"name": "r²SCAN+rVV10, from cells of slightly less and more volume with the shape and atoms relaxed, at 0 K", "program": "dft", "known_error": "In our tests of r²SCAN on nine mostly stiff crystals without moments, the gap's dE/d ln V was on average 1.0 eV from the measured one and its dE/dP 7 meV per GPa, though a soft crystal's error per GPa can be many times that."}, "notes": ["Its molecules, chains or layers are only weakly bound to one another, so the modulus, and any slope per GPa, is rough.", "The remaining notes are on the crystal's structure and ground state.", "The gap in r²SCAN+rVV10 is typically 20 to 30% too narrow, by our tests."], "caution": "Some of these results are doubtful; see the notes after them.", "structure": {"cell": {"a": 11.388, "b": 8.15, "c": 12.602, "beta": 111.48}, "sites": [["Cd", "8f", 0.1767, 0.1189, 0.213], ["Zr", "4e", 0, 0.7644, 0.25], ["O", "8f", 0.0316, 0.3094, 0.1004], ["O", "8f", 0.1886, 0.2278, 0.3759], ["O", "8f", 0.2019, 0.0232, 0.0545], ["H", "8f", 0.0468, 0.3178, 0.0285], ["H", "8f", 0.0556, 0.4157, 0.1398], ["H", "8f", 0.1098, 0.2459, 0.3894], ["H", "8f", 0.1325, 0.0307, 0.98], ["H", "8f", 0.2253, 0.4169, 0.9507], ["H", "8f", 0.2366, 0.33, 0.4015], ["F", "8f", 0.0092, 0.0311, 0.8567], ["F", "8f", 0.0905, 0.3191, 0.9182], ["F", "8f", 0.1096, 0.4318, 0.7275], ["F", "8f", 0.1876, 0.1479, 0.7868]], "relaxed_in": "r²SCAN+rVV10", "starting_structure": "a calculated one from the Materials Project"}, "values": {"gap_slope_with_pressure_meV_per_GPa": -1.3, "gap_slope_with_log_volume_eV": 0.06, "least_direct_gap_slope_with_log_volume_eV": -0.13, "hydrostatic_bulk_modulus_GPa": 50.2}, "ground_state": {"method": "r²SCAN+rVV10", "program": "dft", "energy_above_hull_meV_per_atom": 0, "band_gap_eV": 5.27, "magnetic_order": "none"}, "notes_on_the_results": {"notes": ["With 2% less and more volume (steps of 0.02 in ln V), and the shape and atoms relaxed, the pressure changes by +1.05 and −0.96 GPa, which is a bulk modulus of 50.2 GPa. Each 1% of volume changes a by 0.24%, b by 0.40% and c by 0.33%, and the angles too.", "The r²SCAN+rVV10 gap changes by −1 meV when squeezed and by +2 meV when stretched, so dE/d ln V is 0.06 eV and dE/dP is −1.3 meV per GPa.", "The least direct gap changes by +3 meV when squeezed and by −2 meV when stretched, so its dE/d ln V is −0.13 eV and its dE/dP is 2.5 meV per GPa.", "A slope of under 1 eV in the volume is within the method's error, so even its sign is unsure."]}, "run_times": {"this_property": ["r²SCAN+rVV10 relaxation in a fixed cell, 7 runs (58 atoms, 72 k-points): from 17 s (2 steps) to 2.1 min (7 steps) on 16 vCPUs, summing to 7.7 min.", "r²SCAN+rVV10 single point with band energies, 3 runs (58 atoms, 24 k-points, bands at 34 k-points): 13 to 34 s each on 16 vCPUs, summing to 65 s.", "Together these used 2.3 vCPU-hours."]}}